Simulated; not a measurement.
{"formula": "Ba3Ho2P4S16", "space_group": "Pbcn", "property": "the band gap in LAK, TASK, mTASK or HLE17, semilocal stand-ins for a hybrid", "method": {"name": "a meta-GGA made for gaps, starting from the crystal as relaxed in r²SCAN", "program": "VASP 6.6.1", "settings": {"functional": "HLE17"}, "run_in": "HLE17", "in_general": "Each meta-GGA is self-consistent on the ground state's structure and magnetic order, without spin–orbit coupling. Against measured gaps, our mean signed errors for s–p semiconductors and for insulators over 4.5 eV were: TASK +0.1 and −0.5 eV, mTASK +0.4 and +0.5, LAK −0.2 and −2.4, HLE17 −0.3 and −1.7, and r²SCAN −0.6 and −2.5. All were low for oxides with empty d shells, and TASK averaged −0.7 in oxides and fluorides. VASP gives the levels, and our own scripts find the band edges. Any check in GPAW calls Libxc through a wrapper of our own for LAK and HLE17, and makes some of its PAW files afresh.", "caveats": ["HLE17's authors scaled its exchange and correlation empirically, partly to match semiconductors' measured band gaps, and this crystal may have been among those used.", "Our PAW files hold the 4f electrons of Ho in the core, as those of a trivalent ion, so its 4f moments and levels are left out unless a method treats that shell by name."]}, "structure": {"cell": {"a": 19.261, "b": 10.336, "c": 12.676}, "sites": [["Ba", "4c", 0, 0.1171, 0.25], ["Ba", "8d", 0.227, 0.2104, 0.6085], ["Ho", "8d", 0.0732, 0.3721, 0.8874], ["P", "8d", 0.1023, 0.4952, 0.1399], ["P", "8d", 0.131, 0.0638, 0.9514], ["S", "8d", 0.0163, 0.388, 0.0988], ["S", "8d", 0.0321, 0.1209, 0.915], ["S", "8d", 0.0683, 0.3207, 0.6701], ["S", "8d", 0.1471, 0.0705, 0.1123], ["S", "8d", 0.15, 0.1142, 0.3939], ["S", "8d", 0.1515, 0.434, 0.2697], ["S", "8d", 0.1669, 0.4951, 0.514], ["S", "8d", 0.1912, 0.2097, 0.8857]], "relaxed_in": "r²SCAN", "starting_structure": "a measured one from the Crystallography Open Database"}, "values": {"band_gap_in_HLE17_in_eV": 2.74, "excess_of_the_least_direct_gap_over_the_band_gap_in_HLE17_in_eV": 0}, "notes_on_the_results": {"notes": ["Band gap in HLE17, by VASP, on the structure that r²SCAN gave: 2.74 eV, direct, at a point near k = (0, 0, 0.17). Here k is in the reciprocal axes of the conventional cell.", "Band gap in r²SCAN itself, by our DFT code in the ground state: 2.74 eV, indirect, from Γ to a point near k = (0.02, 0.27, 0.26)."]}, "run_times": {"this_calculation": ["VASP, HLE17 ground state and band-edge search (100 atoms, 4 k-points): 5.8 h on 60 vCPUs (AMD EPYC)."]}}